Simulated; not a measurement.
{"material": "amorphous Si₅₀Al₃₂Hf₁₈ oxynitride with 50% N", "nominal_atomic_percent": {"Al": 12.94, "Hf": 7.28, "N": 29.77, "O": 29.77, "Si": 20.23}, "how_its_cells_were_made": "The learned potential PET-MAD-S 1.6 cooled 6 melts of about 99 atoms (starting temperature 3800 to 4200 K) at 83 to 92 K/ps, with its pressure corrected to DFT's, to 45% of their starting temperature, and then to 300 K in a few ps. VASP, in r²SCAN+rVV10 without spin, then relaxed each glass's atoms and volume at 0 K. Springs kept the hot anions from pairing. So fast a quench leaves more disorder than a real glass has, and the composition may really crystallise or unmix.", "cell": "Number 1 of 6. One cell's values scatter about the glass's.", "atoms_in_the_cell": {"Al": 13, "Hf": 7, "N": 29, "O": 30, "Si": 20}, "structure": {"method": "A learned potential's quench, last relaxed in r²SCAN+rVV10 by our DFT code.", "cubic_cell_side_angstrom": 10.505, "positions_angstrom": {"Al": [[10.28, 2.33, 6.48], [4.36, 3.53, 4.37], [9.25, 5.92, 7.82], [9.52, 0.66, 10.26], [6.63, 6.48, 7.68], [2.61, 9.01, 4.72], [5.51, 2.24, 9.85], [4.7, 8.21, 9.5], [3.87, 1.42, 1.99], [8.82, 2.23, 4.12], [1.41, 4.55, 8.05], [10.46, 6.56, 10.32], [1.47, 4.42, 5.03]], "Hf": [[5.99, 7.88, 3.97], [9.15, 9.03, 1.7], [2.84, 10.45, 7.32], [8.76, 8.99, 7.72], [9.14, 5.6, 2.91], [6.84, 4.91, 5.2], [4.01, 6.53, 6.26]], "N": [[2.06, 0.16, 9.24], [6.32, 3.04, 0.71], [8.14, 10.45, 0.62], [0.05, 5.04, 1.0], [6.31, 8.5, 10.39], [8.06, 7.21, 8.61], [10.45, 2.24, 10.05], [8.35, 4.01, 9.77], [8.93, 7.23, 0.7], [10.34, 10.01, 3.29], [4.52, 1.28, 7.22], [6.31, 10.02, 4.65], [4.33, 4.42, 7.15], [2.14, 3.2, 9.09], [8.89, 9.15, 5.63], [5.82, 0.52, 9.61], [5.62, 0.4, 1.78], [7.12, 10.15, 7.32], [0.44, 9.96, 0.82], [9.99, 10.01, 8.87], [2.64, 3.08, 4.73], [4.96, 6.71, 8.38], [10.47, 5.19, 8.97], [2.48, 8.42, 6.76], [7.6, 1.55, 2.98], [2.15, 1.09, 2.66], [4.85, 2.61, 2.96], [7.73, 5.01, 7.13], [6.25, 2.98, 8.33]], "O": [[8.61, 4.03, 4.38], [4.77, 5.29, 4.61], [2.44, 8.97, 2.73], [0.74, 4.94, 3.46], [2.42, 3.89, 1.46], [7.32, 9.01, 2.69], [4.12, 8.09, 4.85], [4.53, 9.39, 8.1], [0.59, 4.02, 6.52], [2.28, 6.48, 1.91], [8.47, 1.28, 5.54], [7.33, 6.28, 3.77], [3.84, 2.09, 0.28], [2.0, 6.05, 5.63], [0.95, 7.85, 9.7], [6.62, 5.85, 0.08], [3.46, 8.24, 0.25], [9.56, 7.55, 3.38], [0.93, 8.22, 4.88], [5.81, 3.1, 5.52], [1.05, 1.48, 7.36], [10.29, 7.08, 6.94], [2.56, 5.88, 8.18], [4.75, 7.6, 2.45], [6.17, 6.88, 5.99], [0.2, 2.09, 4.65], [8.02, 4.48, 1.87], [9.01, 2.68, 7.59], [4.1, 4.64, 10.08], [2.31, 0.25, 5.17]], "Si": [[0.89, 9.48, 9.72], [7.47, 7.25, 10.3], [1.45, 5.08, 1.95], [5.63, 0.15, 8.0], [6.25, 2.2, 2.14], [1.86, 1.66, 4.28], [5.13, 2.9, 7.05], [3.3, 7.78, 1.78], [10.02, 3.93, 10.14], [7.24, 4.39, 0.48], [9.96, 8.81, 4.39], [1.27, 1.72, 9.02], [6.5, 10.15, 0.33], [7.61, 10.37, 5.7], [1.24, 7.4, 6.31], [1.21, 10.21, 2.31], [7.82, 3.56, 8.19], [3.03, 3.47, 10.5], [4.05, 5.29, 8.6], [6.74, 0.04, 3.11]]}}, "density": {"method": "The volume that VASP's r²SCAN+rVV10 gave after the learned potential's quench.", "known_error": "It was 4% from the measured density (root mean square) in 45 oxide glasses and dense films.", "g_per_cm3": 4.37}, "thermal_conductivity": {"method": "Calculated by the harmonic theory of Allen and Feldman, in r²SCAN+rVV10 without spin, by our plane-wave PAW DFT code. That relaxed the cell's atoms again at its volume, to 0.003 eV/Å, and found its force constants by perturbation theory, at 500 eV and Γ. They were interpolated to 4×4×4 wavevectors, with the long-ranged forces of the Born charges. A mode's diffusivity sums its couplings to the others by the heat flux, and we gave that sum's delta function a Gaussian's standard deviation of 1.6 meV, which is four spacings of the lower half of the modes. The modes have Bose–Einstein statistics, and the structure is frozen at every temperature. Anharmonicity, the long free paths of sound waves, any electrons' heat and a film's interfaces are left out.", "known_error": "It usually reads low, and it failed its check on films. For about 55 bulk oxide glasses at room temperature, it gave a median 0.8 of the measured value, and 0.65 to 1.1 for eight in ten. About a quarter of those were measured as diffusivities, which we multiplied by our own heat capacities. For 19 oxide and nitride films the median was 0.8 too, but that range was 0.5 to 1.6, and it predicted the changes between one laboratory's films no better than assuming none. In–Zn and In–Ga–Zn oxides read 0.45 to 0.75, and no oxide of Hf or Zr could be checked. Other temperatures are nearly unchecked, and the cold values can be much lower still, as Si₃N₄'s was at 100 K.", "at_300_k_w_per_m_k": 0.992, "along_x_y_and_z_at_300_k_w_per_m_k": [1.02, 0.977, 0.977], "by_temperature_w_per_m_k": {"100 K": 0.376, "150 K": 0.595, "200 K": 0.767, "250 K": 0.895, "300 K": 0.992, "400 K": 1.12, "500 K": 1.2, "600 K": 1.25}}, "dielectric_response": {"method": "Perturbation theory in r²SCAN+rVV10 by our DFT code, on a shifted 2×2×2 mesh, with the ions' part from the harmonic modes at Γ. One soft mode can dominate that part in a cell.", "known_error": "These weren't themselves checked against measurements. In 356 oxide cells both constants were a median 2% above those of a method in VASP, whose static constant erred by about 25% against measured oxides. That one was 1.6 to 1.8 times too high for five of nine films with much La or Zr, and only 0.4 to 0.6 of the four highest measured constants, those of Nb₂O₅, SrTa₂O₆, LaLuO₃ and a bismuth borate.", "electronic_dielectric_constant": 3.74, "static_dielectric_constant": 10.9, "mean_born_charges_e": {"Al": 2.81, "Hf": 4.42, "N": -2.41, "O": -2.08, "Si": 3.25}}, "run_times": ["r²SCAN+rVV10 relaxation, perturbation theory with a field and Allen–Feldman sums in our DFT code (99 atoms): 414 s on 16 vCPUs (AMD EPYC)."]}